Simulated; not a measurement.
{"formula": "Ba2PtZn3Sn4", "space_group": "P-4m2", "property": "Bader charges", "method": {"name": "r²SCAN, with Bader's analysis of the density", "program": "our DFT code", "known_error": "In our tests on over 100 crystals, our DFT code's and VASP's mean charges of an element differed by 0.01 e in the median, and by about 0.3 e at most, in perchlorates, where our DFT code's match a calculation with all the electrons."}, "notes": ["Sites are numbered by element in the order of the structure's list, and are given only where an element's atoms differ by 0.05 e or more.", "A Bader charge is not an oxidation state: in a salt it's usually smaller, and in an alloy it also counts how the atoms share the space.", "Our own script averages the atoms' charges, and gives any maximum of the density on a bond between two like atoms of a non-metal or metalloid to those atoms.", "Electrons between the atoms, as in an electride, count as an atom's unless the density has a maximum there.", "The values leave out spin–orbit coupling."], "structure": {"cell": {"a": 4.772, "c": 11.108}, "sites": [["Ba", "2g", 0, 0.5, 0.2408], ["Pt", "1a", 0, 0, 0], ["Zn", "1b", 0.5, 0.5, 0], ["Zn", "2g", 0, 0.5, 0.6355], ["Sn", "1c", 0.5, 0.5, 0.5], ["Sn", "1d", 0, 0, 0.5], ["Sn", "2g", 0, 0.5, 0.8811]], "relaxed_in": "r²SCAN", "starting_structure": "a calculated one from the Alexandria database"}, "values": {"mean_charges_e": {"Ba": 1.26, "Pt": -1.16, "Zn": -0.12, "Sn": -0.25}, "charges_of_unlike_sites_e": {"Zn1": -0.01, "Zn2": -0.18, "Sn1": -0.38, "Sn2": -0.37, "Sn3": -0.12}, "mean_basin_volumes_Å3": {"Ba": 27.2, "Pt": 27.4, "Zn": 19.5, "Sn": 28.2}}, "ground_state": {"method": "r²SCAN", "program": "our DFT code", "energy_above_hull_meV_per_atom": 65, "magnetic_order": "none"}, "run_times": {"this_property": ["Our DFT code, r²SCAN single point with Bader charges (10 atoms, 384 k-points): 51 s on 4 vCPUs (AMD EPYC)."]}}